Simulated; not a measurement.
{"formula": "LaSbO4", "space_group": "P2_1/c", "property": "point defect", "of": {"defect": "Sb on La's site"}, "method": {"name": "HSE06 supercell at one k-point, with the atoms held where r²SCAN left them after a search in PBEsol, and corrected for its size", "program": "VASP 6.6.1, with our DFT code for the band gap and the permittivities, and pydefect 0.10.1 for the correction", "known_error": "This sort of defect wasn't checked systematically, but donors' levels deeper than 0.1 eV were 0.3 eV from measured ones on average, and anion vacancies' 0.5 eV."}, "notes": ["Charges from +2 to 0 were calculated, in a supercell of 96 atoms whose images lie 10.8 Å apart. There, at one mean-value k-point, away from Γ, VASP relaxed eleven defect structures with PBEsol, and then, with r²SCAN, the best at each charge that the defect held. A relaxation stops, often at its first step in the second functional, once it is predicted to gain under 4 meV more in the first or 8 meV in the second, and that gain is counted. One that runs out of steps may have up to 50 meV left. The size correction (after Kumagai and Oba) uses a static permittivity of 12.4 to 18.3 by axis.", "VASP then ran HSE06 on three of the defect's structures and on the perfect cell, with the atoms held. Those are the states that were stable in r²SCAN or might become so, and the hybrid hasn't tested any other charge. The valence-band top is the perfect cell's highest level, moved by r²SCAN's step from its k-point to the true top, and the gap of 5.0 eV is HSE06's by our DFT code. These values leave out spin–orbit coupling, which hardly changes the ground state's gap.", "Only the nearest neighbours are listed, so longer bonds may be left out.", "The remaining notes are on the crystal's structure and ground state.", "The gap in r²SCAN is typically 20 to 30% too narrow, by our tests."], "caution": "Some of these results are doubtful; see the notes after them.", "values": {"host_band_gap_eV": 4.96, "stable_charges": [2, 0], "further_charges_may_be_stable": true, "transition_levels": [{"charges": "+2/0", "above_valence_band_eV": 2.07, "below_conduction_band_eV": 2.89}]}, "structure": {"cell": {"a": 5.421, "b": 5.095, "c": 13.672, "beta": 109.52}, "sites": [["La", "4e", 0.1553, 0.1994, 0.1638], ["Sb", "4e", 0.4189, 0.2485, 0.4306], ["O", "4e", 0.0877, 0.1244, 0.333], ["O", "4e", 0.2563, 0.5638, 0.4722], ["O", "4e", 0.3632, 0.0714, 0.5552], ["O", "4e", 0.4948, 0.1045, 0.8136]], "relaxed_in": "r²SCAN", "starting_structure": "a calculated one from the Materials Project"}, "ground_state": {"method": "r²SCAN", "program": "our DFT code", "energy_above_hull_meV_per_atom": 0, "magnetic_order": "none"}, "notes_on_the_results": {"notes": ["As the Fermi level rises through the gap, the defect's charge goes from +2 to 0. (+2/0) lies 2.07 eV above the valence-band top and 2.89 eV below the conduction-band bottom. It takes more than one electron at once (negative U), and there the charge +1 lies 0.41 eV higher. No negative state was found to be stable in the gap.", "Counting from the valence-band top, the study from r²SCAN's energies, in the same gap, has (+2/0) at 2.14 eV.", "At a charge of +2, it has 6 O at 2.02 to 2.12 Å, where La had 6 O at 2.39 to 2.54 Å, and lies 0.3 Å off the site. At a charge of 0, it has 4 O at 2.06 to 2.31 Å, where La had 6 O at 2.39 to 2.54 Å (of which 2 O are now 2.88 Å away), and lies 0.3 Å off the site.", "No run was made at a negative charge, since the search stops where PBEsol shows no level of the defect's own for more electrons, so such a state isn't ruled out.", "HSE06 often makes so wide a gap too narrow, by a few tenths of an eV or, in the widest, by over 2 eV, so levels may lie further from one edge or both than is given, and one just inside the true gap may be missed.", "The remaining notes are on the crystal's structure and ground state.", "Only estimates put some other structures of this formula higher, so one may still be lower. They rest partly on a stored DFT result in ABINIT's r²SCAN, shifted by a fit to the scale of our DFT code's r²SCAN, and partly on a structure that a learned potential relaxed, and DFT didn't."]}, "run_times": {"this_property": ["Our DFT code, r²SCAN single point (24 atoms, 32 k-points): 17 s on 4 vCPUs (AMD EPYC).", "Our DFT code, HSE06 single point (24 atoms, 18 k-points): 1.7 min on 16 vCPUs (AMD EPYC).", "Our DFT code, r²SCAN single point with band energies (24 atoms, 60 k-points, bands at 4 k-points): 11 s on 16 vCPUs (AMD EPYC).", "Our DFT code, r²SCAN DFPT Γ-point phonons, permittivity and Born charges with their ground state (24 atoms, 32 k-points, further k-points of its own for the field's response): 80 s on 16 vCPUs (AMD EPYC).", "pydefect, finite-size charge corrections, 10 runs: 2 to 3 s each on 4 vCPUs, summing to 25 s.", "Its runs, timed or not, include those on the perfect crystal, and the semilocal search for the defect's structures."]}}